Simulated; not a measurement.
{"formula": "CaLaFe2O6", "space_group": "Pmn2_1", "property": "Bader charges", "method": {"name": "r²SCAN+U (U = 2.5 eV on Fe), with Bader's analysis of the density", "program": "our DFT code", "known_error": "In our tests on over 100 crystals, our DFT code's and VASP's mean charges of an element differed by 0.01 e in the median, and by about 0.3 e at most, in perchlorates, where our DFT code's match a calculation with all the electrons."}, "notes": ["A Bader charge is not an oxidation state: in a salt it's usually smaller, and in an alloy it also counts how the atoms share the space.", "Our own script averages the atoms' charges, and gives any maximum of the density on a bond between two like atoms of a non-metal or metalloid to those atoms.", "Electrons between the atoms, as in an electride, count as an atom's unless the density has a maximum there.", "The remaining notes are on the crystal's structure and ground state.", "r²SCAN+U can choose the wrong magnetic order, or give one to a crystal that really has none."], "caution": "The crystal's structure or ground state is in some doubt; see the notes after the results.", "structure": {"cell": {"a": 7.706, "b": 5.479, "c": 5.45}, "sites": [["Ca", "2a", 0, 0.2104, 0], ["La", "2a", 0, 0.7232, 0.4864], ["Fe", "4b", 0.2493, 0.2505, 0.4914], ["O", "2a", 0, 0.2612, 0.5667], ["O", "2a", 0, 0.7657, 0.9279], ["O", "4b", 0.2105, 0.4638, 0.2057], ["O", "4b", 0.216, 0.9698, 0.2707]], "relaxed_in": "r²SCAN+U (U = 2.5 eV on Fe)", "starting_structure": "a calculated one from the Materials Project"}, "values": {"mean_charges_e": {"Ca": 1.62, "La": 2.17, "Fe": 1.95, "O": -1.28}, "mean_basin_volumes_Å3": {"Ca": 11.6, "La": 17.0, "Fe": 7.0, "O": 12.1}}, "ground_state": {"method": "r²SCAN+U", "program": "our DFT code", "energy_above_hull_meV_per_atom": 8, "magnetic_order": "ferromagnetic", "kind_of_order_is_decided_in_this_method": false}, "notes_on_the_results": {"notes": ["The remaining notes are on the crystal's structure and ground state.", "The magnetic order is undecided, since the lowest states are too close to rank with confidence.", "The crystal comes out as a metal with its U, which suits insulators: a U favours moments, and an order of charges or orbitals that would open a gap can be missed."]}, "run_times": {"this_property": ["Our DFT code, r²SCAN+U single point with Bader charges (20 atoms, 420 k-points, spin-polarised): 87 s on 16 vCPUs (AMD EPYC)."]}}